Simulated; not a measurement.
{"formula": "Cu2AgAu9", "space_group": "P4/mmm", "property": "Mössbauer parameters", "of": {"nucleus": "197Au"}, "method": {"name": "r²SCAN", "program": "dft", "known_error": "Those of linear gold(I) were 11 to 38% too small, and those of square-planar gold(III) up to 1.9 mm/s off, most of all where the measured one is near zero."}, "notes": ["Spin–orbit coupling is left out, which can move the gradients at and beside Au. In our tests it moved some heavy elements' by next to nothing, and Bi's in Bi₂Se₃ by over half."], "caution": "Some of these results are doubtful; see the notes after them.", "structure": {"cell": {"a": 4.046, "c": 12.135}, "sites": [["Cu", "2g", 0, 0, 0.3365], ["Ag", "1a", 0, 0, 0], ["Au", "1c", 0.5, 0.5, 0], ["Au", "2e", 0, 0.5, 0.5], ["Au", "2h", 0.5, 0.5, 0.3372], ["Au", "4i", 0, 0.5, 0.1744]], "relaxed_in": "r²SCAN", "starting_structure": "a calculated one from the Alexandria database"}, "values": {"sites": {"Au1": {"isomer_shift_mm_per_s": null, "quadrupole_splitting_mm_per_s": -0.34, "Vzz_1e21_V_per_m2": -3.21, "asymmetry": 0, "Vzz_axis": "along c"}, "Au2": {"isomer_shift_mm_per_s": null, "quadrupole_splitting_mm_per_s": -0.65, "Vzz_1e21_V_per_m2": -6.15, "asymmetry": 0.06, "Vzz_axis": "at right angles to c"}, "Au3": {"isomer_shift_mm_per_s": null, "quadrupole_splitting_mm_per_s": -0.59, "Vzz_1e21_V_per_m2": -5.57, "asymmetry": 0, "Vzz_axis": "along c"}, "Au4": {"isomer_shift_mm_per_s": null, "quadrupole_splitting_mm_per_s": -0.56, "Vzz_1e21_V_per_m2": -5.25, "asymmetry": 0.22, "Vzz_axis": "at right angles to c"}}}, "ground_state": {"method": "r²SCAN", "program": "dft", "energy_above_hull_meV_per_atom": 14, "magnetic_order": "none"}, "notes_on_the_results": {"notes": ["The parameters are for atoms at rest. Velocities are for the γ ray of 77.3 keV. The splitting has the sign of eQVzz, for the ground level's tabulated quadrupole moment Q of +547 mb (Stone, IAEA, INDC(NDS)-0833, 2021). A site's number counts its element's sites in the structure's order.", "At Au1 the isomer shift comes out as −0.13 mm/s.", "At Au1, a coarser mesh of k-points changes the quadrupole splitting by 0.02 mm/s.", "At Au2 the isomer shift comes out as +0.15 mm/s.", "At Au3 the isomer shift comes out as +0.15 mm/s.", "At Au4 the isomer shift comes out as +0.03 mm/s.", "At Au4, a coarser mesh of k-points changes the quadrupole splitting by 0.04 mm/s.", "By Löwdin's projections in the DFT code, Au2's d orbitals hold 9.76 electrons, and dxy + dx²−y² − (dxz + dyz)/2 − dz² is +0.02, with z along the axis of Vzz; Au3's d orbitals hold 9.76 electrons, and dxy + dx²−y² − (dxz + dyz)/2 − dz² is +0.02, with z along the axis of Vzz; Au4's d orbitals hold 9.77 electrons, and dxy + dx²−y² − (dxz + dyz)/2 − dz² is +0.01, with z along the axis of Vzz. These counts move charge from anions to cations, so they compare only between sites with like neighbours, and to about 0.03 electron. A positive imbalance makes Vzz more positive, but uneven p orbitals, which aren't counted, often outweigh it.", "The isomer shift is against a source in Pt, from the density at the nucleus by a straight line that is fitted to the measured shifts of 12 sites. It misses those by nearly a fifth of their range, so the shift isn't given as a value."]}, "run_times": {"this_property": ["r²SCAN single point with electric field gradients (12 atoms, 968 k-points): 2.4 min on 4 vCPUs (Intel Xeon).", "r²SCAN single point with electric field gradients on a coarser k-mesh as a check (12 atoms, 432 k-points): 50 s on 4 vCPUs (Intel Xeon).", "r²SCAN single point (12 atoms, 432 k-points): 64 s on 4 vCPUs (Intel Xeon).", "Together these used 17 vCPU-minutes."]}}